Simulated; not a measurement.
{"formula": "Y2Ag5Zn5", "space_group": "Pmmm", "property": "relaxed structure and formation energy", "method": {"name": "r²SCAN", "program": "dft", "known_error": "On alloys and other crystals with few anions or none in our tests, it missed measured formation enthalpies by 0.05 eV per atom and volumes by 1.5% on average. Its competing phases and elements may have used any of our builds. Put on one zero, their energies agreed within 0.13 meV per atom in nine of ten, but about one magnetic run in fifty ended in another state."}, "notes": ["A learned potential took the relaxation's first steps, and DFT finished it. No distortion of lower symmetry was looked for, except any that an order of spins or orbitals brings, so the crystal may be unstable against one.", "The hull is built from a list of measured and predicted phases of these elements, in the same method. Most of those were relaxed by a learned potential and then loosely by DFT, which in a few left the potential's cell as it was.", "In our tests the cohesive energies of 22 transition metals missed by 0.4 eV per atom on average, and a compound carries its elements' errors in proportion.", "The states at the Fermi level are averaged over about 0.1 eV.", "A label such as Y1 counts that element's sites, in the structure's order.", "The formation energy is relative to hcp Y (ferromagnetic in r²SCAN, unlike the real metal; the moments lower that metal by about 40 meV per Y atom), fcc Ag and hcp Zn.", "Our list of phases has no other structure of this formula, so none was compared."], "structure": {"cell": {"a": 4.479, "b": 5.247, "c": 9.335}, "sites": [["Y", "1a", 0, 0, 0], ["Y", "1g", 0, 0.5, 0.5], ["Ag", "1d", 0.5, 0, 0.5], ["Ag", "2q", 0, 0, 0.3235], ["Ag", "2r", 0, 0.5, 0.166], ["Zn", "1f", 0.5, 0.5, 0], ["Zn", "4v", 0.5, 0.2502, 0.2456]], "relaxed_in": "r²SCAN", "before_relaxation": {"source": "a calculated one from the Alexandria database", "space_group": "Pmmm", "cell": {"a": 4.536, "b": 5.283, "c": 9.447}, "sites": [["Y", "1a", 0, 0, 0], ["Y", "1g", 0, 0.5, 0.5], ["Ag", "1d", 0.5, 0, 0.5], ["Ag", "2q", 0, 0, 0.3241], ["Ag", "2r", 0, 0.5, 0.1658], ["Zn", "1f", 0.5, 0.5, 0], ["Zn", "4v", 0.5, 0.2501, 0.2458]]}}, "values": {"formation_energy_eV_per_atom": -0.252, "energy_above_hull_meV_per_atom": 27, "cohesive_energy_eV_per_atom": 2.75, "band_gap_eV": 0.0, "states_at_fermi_level_per_eV_per_atom": 0.46, "unenhanced_sommerfeld_coefficient_mJ_per_K2_per_mol_of_atoms": 1.08, "density_g_per_cm3": 7.9, "volume_Å3_per_atom": 18.28, "magnetic_order": "none", "dimensions_of_bonding": 3, "is_polar": false, "nearest_neighbours_Å": {"Zn–Zn": 2.62, "Ag–Zn": 2.7, "Y–Ag": 3.02}, "neighbours": {"Y1": "6 Ag (2 at 3.02 and 4 at 3.05 Å) and 12 Zn (4 at 3.45 and 8 at 3.46 Å)", "Y2": "10 Ag (4 at 3.10, 2 at 3.12 and 4 at 3.45 Å) and 8 Zn at 3.52 Å", "Ag1": "4 Zn at 2.71 Å, 4 Ag at 2.78 Å and 4 Y at 3.45 Å [distorted icosahedron]", "Ag2": "4 Zn at 2.70 Å, 5 Ag (2 at 2.78, 2 at 3.01 and 1 at 3.30 Å) and 3 Y (1 at 3.02 and 2 at 3.10 Å)", "Ag3": "6 Zn (4 at 2.70 and 2 at 2.72 Å), 3 Ag (2 at 3.01 and 1 at 3.10 Å) and 3 Y (2 at 3.05 and 1 at 3.12 Å)", "Zn1": "4 Zn at 2.64 Å, 4 Ag at 2.72 Å and 4 Y at 3.45 Å [distorted icosahedron]", "Zn2": "3 Zn (1 at 2.62, 1 at 2.63 and 1 at 2.64 Å), 5 Ag (4 at 2.70 and 1 at 2.71 Å) and 4 Y (2 at 3.46 and 2 at 3.52 Å) [icosahedron]"}, "lowest_mixture_of_other_formulas": [{"formula": "Y2Ag4Zn3", "space_group": "Fmmm", "share_of_atoms": 0.625, "formation_energy_eV_per_atom": -0.333, "structure_is_from": "Alexandria"}, {"formula": "Y2Ag2Zn15", "space_group": "R-3m", "share_of_atoms": 0.264, "formation_energy_eV_per_atom": -0.268, "structure_is_from": "Alexandria"}, {"formula": "Ag", "share_of_atoms": 0.111}], "energy_above_that_mixture_meV_per_atom": 27}, "notes_on_the_results": {"notes": ["No lower state came from starting with parallel or opposed spins."]}, "run_times": {"relaxation_and_ground_state": ["The learned potential PET-MAD, first guess at the structure, which DFT may not use (12 atoms): 17 s on 4 vCPUs (AMD EPYC).", "r²SCAN single point, 7 runs (12 atoms): from 11 s (144 k-points, light settings) to 26 s (392 k-points) on 4 vCPUs (AMD EPYC), summing to 2.3 min.", "r²SCAN single point, 4 runs (24 atoms, 72 k-points, spin-polarised, light settings): 17 to 29 s each on 16 vCPUs (AMD EPYC), summing to 88 s.", "r²SCAN relaxation, 2 runs (12 atoms): 13 s (180 k-points, 5 steps) and 17 s (392 k-points, 4 steps) on 16 vCPUs (AMD EPYC).", "r²SCAN single point with band energies (12 atoms, 210 k-points, bands at 195 k-points): 11 s on 16 vCPUs (AMD EPYC).", "Together these used 45 vCPU-minutes."]}}